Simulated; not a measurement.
{"formula": "ZrHSeBr", "space_group": "R3m", "property": "band gap", "method": {"name": "HSE06, without phonons or spin–orbit coupling, but for the values that name the coupling", "program": "dft", "known_error": "In our tests on 150 semiconductors to which it gave 1 to 4 eV, HSE06 missed the measured gap by 0.3 eV on average, and was up to about 1 eV too narrow in ionic ones."}, "notes": ["HSE06's band edges were sought on its k-mesh, at points where the ground state's bands lie at or near their edges, and where its own levels pointed to a narrower gap. So a place that symmetry doesn't fix is usually taken from those bands, and is only rough.", "The change that spin–orbit coupling makes to the gap is from HSE06 made self-consistent with it.", "In our tests on 16 gaps under 4 eV, HSE06 with the coupling was 0.2 eV narrower than measured on average, and it can be 1 eV narrower in an ionic crystal.", "Coordinates of k are in the reciprocal axes of the conventional cell."], "values": {"band_gap_eV": 2.46, "gap_type": "indirect", "valence_top_at": "near k = (0.09, 0.02, 1.33)", "conduction_bottom_at": "near k = (0.2, 0, 0.1)", "least_direct_gap_eV": 2.72, "least_direct_gap_at": "near k = (0.14, 0.01, 0.34)", "band_gap_with_spin_orbit_eV": 2.34, "least_direct_gap_with_spin_orbit_eV": 2.59}, "structure": {"cell": {"a": 3.594, "c": 20.467}, "sites": [["Zr", "3a", 0, 0, 0], ["H", "3a", 0, 0, 0.3373], ["Se", "3a", 0, 0, 0.5824], ["Br", "3a", 0, 0, 0.7605]], "relaxed_in": "r²SCAN+rVV10", "starting_structure": "a calculated one from the Alexandria database"}, "ground_state": {"method": "r²SCAN+rVV10", "program": "dft", "energy_above_hull_meV_per_atom": 0, "band_gap_eV": 2.0, "magnetic_order": "none"}, "run_times": {"this_property": ["HSE06 single point with band energies (4 atoms, 196 k-points, bands at 4 k-points): 18 s on 16 vCPUs (AMD EPYC).", "r²SCAN+SOC single point with band energies (4 atoms, 100 k-points, with a search for the band edges over many further k-points): 9 s on 4 vCPUs (AMD EPYC).", "HSE06+SOC single point with band energies (4 atoms, 196 k-points, bands at 3 k-points): 1.9 min on 16 vCPUs (AMD EPYC).", "r²SCAN single point, 2 runs (4 atoms): 6 s (196 k-points) and 7 s (578 k-points) on 4 vCPUs.", "r²SCAN single point with band energies, 5 runs (4 atoms, 196 k-points): from 5 s (bands at 38 k-points) to 11 s (bands at 57 k-points) on 4 vCPUs, summing to 35 s.", "Together these used 39 vCPU-minutes."]}}